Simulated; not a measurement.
{"formula": "HgIBr", "space_group": "Cmc2_1", "property": "electric field gradients and quadrupole couplings", "method": {"name": "r²SCAN+rVV10", "program": "dft", "known_error": "These runs use's own PAW data, which differ from the ground state's."}, "notes": ["The gradients are for atoms at rest. Vzz is the tensor's principal value of largest size. A coupling is the size of eQVzz/h, for the isotope's tabulated quadrupole moment Q (Stone, IAEA, INDC(NDS)-0833, 2021).", "Spin–orbit coupling is left out, which can move the gradients at and beside Hg and I. In our tests it moved some heavy elements' by next to nothing, and Bi's in Bi₂Se₃ by over half.", "We haven't compared a gradient at Hg with measurement, so the known error doesn't cover it.", "The remaining notes are on the crystal's structure and ground state.", "In a crystal of molecules, the gap in r²SCAN+rVV10 was typically 35 to 45% narrower than by G₀W₀ in our tests.", "With spin–orbit coupling a gap in r²SCAN+rVV10 is usually too narrow, so it needn't be nearer the real one than the gap without."], "structure": {"cell": {"a": 4.548, "b": 7.199, "c": 13.067}, "sites": [["Hg", "4a", 0, 0.1577, 0], ["I", "4a", 0, 0.111, 0.3618], ["Br", "4a", 0, 0.4158, 0.128]], "relaxed_in": "r²SCAN+rVV10", "starting_structure": "a calculated one from the Materials Project"}, "values": {"sites": {"Hg": {"Vzz_1e21_V_per_m2": -47.7, "asymmetry": 0.04, "Vzz_axis": "along its bonds to Br and I", "isotope": "201Hg", "quadrupole_coupling_size_MHz": 446, "highest_NQR_line_MHz": 223}, "I": {"Vzz_1e21_V_per_m2": 67.9, "asymmetry": 0.05, "isotope": "127I", "quadrupole_coupling_size_MHz": 1130, "highest_NQR_line_MHz": 339}, "Br": {"Vzz_1e21_V_per_m2": 42.3, "asymmetry": 0.06, "isotope": "79Br", "quadrupole_coupling_size_MHz": 315, "highest_NQR_line_MHz": 158}}}, "ground_state": {"method": "r²SCAN+rVV10", "program": "dft", "energy_above_hull_meV_per_atom": 6, "magnetic_order": "none"}, "notes_on_the_results": {"notes": ["Among the atoms of Hg, Vzz lies along 2 different directions."]}, "run_times": {"this_property": ["r²SCAN+rVV10 single point with electric field gradients (6 atoms, 243 k-points): 22 s on 4 vCPUs (Intel Xeon)."]}}